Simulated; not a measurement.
{"formula": "C10H12CdCl2CuN4O7", "space_group": "P-1", "property": "effective masses", "method": {"name": "r²SCAN+rVV10 without spin–orbit coupling or phonons, as the bare bands' conductivity masses, averaged over each edge's carriers at 300 K", "program": "The DFT code and BoltzTraP2 26.3.1"}, "notes": ["A carrier's mass is the harmonic mean over directions.", "The distance to the next band is the least at one k-point, among the states within 0.1 eV of the edge.", "A density-of-states mass is that of one band with both spins which would hold as many carriers.", "The moments are held in their order, which a real crystal may have lost at 300 K. Another order, even of nearly the same energy, can halve or double a heavy mass.", "Values are capped at 50 mₑ. A heavier mass is only rough, and the interpolation's noise can make it far too light.", "Coordinates of k are in the reciprocal axes of the conventional cell.", "The remaining notes are on the crystal's structure and ground state.", "r²SCAN binds monovalent Cu in oxides too weakly against divalent Cu and the metal, by about 0.1 eV for each Cu atom in our test against measurement. So it makes Cu₂O unstable against CuO and Cu, though the real one is stable.", "Without a U, the gap in r²SCAN+rVV10 of a compound with moments on an open d shell can be several times too narrow.", "r²SCAN+rVV10 can choose the wrong magnetic order, or give one to a crystal that really has none."], "caution": "Some of these results are doubtful; see the notes after them.", "values": {"electron_mass_mₑ": "over 50", "electron_masses_by_direction_mₑ": {"at 19° from [1−11]": "over 50", "at 14° from [11−1]": "over 50", "at 4° from [011]": "over 50"}, "electron_density_of_states_mass_mₑ": 14, "effective_density_of_conduction_states_at_300_K_per_cm3": 1.3e+21, "conduction_bottom_at": "Γ", "distance_to_the_next_conduction_band_of_its_spin_eV": 0.01, "distance_to_the_conduction_bottom_of_the_other_spin_eV": 0.24, "hole_mass_mₑ": "over 50", "hole_masses_by_direction_mₑ": {"at 20° from [1−11]": "over 50", "at 15° from c": "over 50", "at 21° from a": "over 50"}, "hole_density_of_states_mass_mₑ": 14, "effective_density_of_valence_states_at_300_K_per_cm3": 1.2e+21, "valence_top_at": "zone-boundary point k = (0.5, 0, 0)", "distance_to_the_next_valence_band_of_its_spin_eV": 0.01, "distance_to_the_valence_top_of_the_other_spin_eV": 0.17}, "structure": {"cell": {"a": 7.021, "b": 10.935, "c": 11.217, "alpha": 68.97, "beta": 89.21, "gamma": 86.3}, "sites": [["Cu", "2i", 0.0997, 0.1855, 0.0438], ["Cd", "2i", 0.4258, 0.343, 0.4675], ["C", "2i", 0.0089, 0.6812, 0.2276], ["C", "2i", 0.1107, 0.5819, 0.3243], ["C", "2i", 0.143, 0.5985, 0.0811], ["C", "2i", 0.1546, 0.6201, 0.9411], ["C", "2i", 0.1787, 0.0252, 0.3176], ["C", "2i", 0.2409, 0.4991, 0.178], ["C", "2i", 0.2677, 0.9152, 0.4109], ["C", "2i", 0.2774, 0.9624, 0.0258], ["C", "2i", 0.2809, 0.942, 0.165], ["C", "2i", 0.3733, 0.8356, 0.2576], ["O", "2i", 0.0493, 0.7167, 0.8685], ["O", "2i", 0.1984, 0.0713, 0.9532], ["O", "2i", 0.2618, 0.5474, 0.9027], ["O", "2i", 0.3591, 0.2907, 0.0299], ["O", "2i", 0.3468, 0.875, 0.9886], ["O", "2i", 0.3801, 0.9381, 0.7294], ["O", "2i", 0.4271, 0.7184, 0.6845], ["N", "2i", 0.0281, 0.6883, 0.1078], ["N", "2i", 0.1856, 0.0366, 0.1961], ["N", "2i", 0.2249, 0.4926, 0.2994], ["N", "2i", 0.3651, 0.822, 0.3809], ["H", "2i", 0.0842, 0.2457, 0.7526], ["H", "2i", 0.1016, 0.5771, 0.4224], ["H", "2i", 0.1039, 0.103, 0.3416], ["H", "2i", 0.26, 0.9031, 0.5109], ["H", "2i", 0.2985, 1.0134, 0.6771], ["H", "2i", 0.3336, 0.4247, 0.1597], ["H", "2i", 0.3438, 0.3835, 0.9753], ["H", "2i", 0.3475, 0.9217, 0.8186], ["H", "2i", 0.3488, 0.6552, 0.7459], ["H", "2i", 0.4117, 0.8012, 0.7021], ["H", "2i", 0.4677, 0.2495, 0.001], ["H", "2i", 0.4557, 0.7605, 0.2334], ["Cl", "2i", 0.157, 0.1865, 0.5376], ["Cl", "2i", 0.3405, 0.4606, 0.627]], "relaxed_in": "r²SCAN+rVV10", "starting_structure": "a measured one from the Crystallography Open Database"}, "ground_state": {"method": "r²SCAN+rVV10", "program": "dft", "energy_above_hull_meV_per_atom": 187, "magnetic_order": "ferromagnetic", "kind_of_order_is_decided_in_this_method": false}, "notes_on_the_results": {"notes": ["Electrons, whose edge lies at Γ: 290 mₑ at 19° from [1−11], 720 at 14° from [11−1] and 2300 at 4° from [011], with a harmonic mean of 570. Their density-of-states mass, that of one band with both spins which would hold as many carriers as all their valleys do, is 14.0 mₑ. At the edge's own wavevector, the next band of its spin lies 0.02 eV higher. Among the states within 0.1 eV of the edge, that vertical distance falls to about 0.01 eV. The other spin's edge lies about 0.24 eV higher.", "Holes, whose edge lies at the zone-boundary point k = (0.5, 0, 0): 110 mₑ at 20° from [1−11], 190 at 15° from c and 990 at 21° from a, with a harmonic mean of 190. Their density-of-states mass, that of one band with both spins which would hold as many carriers as all their valleys do, is 13.5 mₑ. At the edge's own wavevector, the next band of its spin lies 0.04 eV lower. Among the states within 0.1 eV of the edge, that vertical distance falls to about 0.01 eV. The other spin's edge lies about 0.17 eV lower.", "HSE06 puts the conduction bottom at zone-boundary point k = (0, 0.5, 0.5), so the electrons' masses may differ from these.", "HSE06 puts the valence top at zone-boundary point k = (0, 0.5, 0.5), so the holes' masses may differ from these.", "The gap of these bands, 1.88 eV, is well under HSE06's, 3.57, but HSE06 can overstate the gaps of such compounds, so either may be the nearer.", "The remaining notes are on the crystal's structure and ground state.", "The magnetic order is undecided, since the lowest states are too close to rank with confidence."], "on_the_method": {"known_error": "We have no test on magnets or on bands as narrow as its electrons' and holes', whose masses depend strongly on the functional, and whose real carriers often hop as small polarons."}}, "run_times": {"this_property": ["r²SCAN+rVV10 single point with band energies, 4 runs (74 atoms, 54 k-points, spin-polarised): from 79 s (bands at 40 k-points) to 4.2 min (bands at 320 k-points) on 16 vCPUs (AMD EPYC), summing to 11 min.", "BoltzTraP2, band interpolation and Boltzmann transport (74 atoms, 11 bands, 38 irreducible k-points): 3 s on 4 vCPUs (Intel Xeon).", "Together these used 3.0 vCPU-hours."]}}